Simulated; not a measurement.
{"formula": "CrSbSe4", "space_group": "C2/m", "property": "Mössbauer parameters", "of": {"nucleus": "121Sb"}, "method": {"name": "r²SCAN+rVV10", "program": "dft", "known_error": "In our tests its isomer shifts missed 16 measured ones by 0.5 mm/s on average, and its quadrupole couplings missed 83 measured ones of various elements, three of them Sb's, by 10% in the median."}, "notes": ["The parameters are for atoms at rest. Velocities are for the γ ray of 37.13 keV. The coupling is eQVzz, for the ground level's tabulated quadrupole moment Q of −543 mb (Stone, IAEA, INDC(NDS)-0833, 2021).", "The hyperfine field rests on the calculated magnetic order, leaves out its orbital and dipolar parts, and isn't given as a value. At Sb in Pd₂MnSb it was 15% too large (Phys. Rev. C 13, OSTI 7362589).", "The isomer shift is against InSb, from the density at the nucleus by a straight line that is fitted to the measured shifts of 16 sites. In our tests that line put InSb itself at +0.47 mm/s, and not at zero. How well it ranks similar crystals hasn't been tested.", "Spin–orbit coupling is left out, which can move the gradients at and beside Sb. In our tests it moved some heavy elements' by next to nothing, and Bi's in Bi₂Se₃ by over half.", "The gradients are those of the magnetic state, whose order, uneven filling of the orbitals or slight distortion can give a site a gradient or an asymmetry that the structure's symmetry forbids.", "A range runs over a site's atoms, which the magnetic state makes differ.", "The remaining notes are on the crystal's structure and ground state.", "Without a U, r²SCAN+rVV10 can turn an insulating sulfide or selenide with moments into a metal, as r²SCAN did GaV₄S₈ in our tests, though most such metals had no gap in HSE06 either.", "r²SCAN+rVV10 can give a metal moments that are too large, or that the real one lacks, and can choose the wrong order."], "caution": "The crystal's structure or ground state is in some doubt; see the notes after the results.", "structure": {"cell": {"a": 12.101, "b": 3.723, "c": 6.45, "beta": 99.22}, "sites": [["Cr", "2a", 0, 0, 0], ["Sb", "2d", 0, 0.5, 0.5], ["Se", "4i", 0.1285, 0, 0.3509], ["Se", "4i", 0.3808, 0, 0.1168]], "relaxed_in": "r²SCAN+rVV10", "starting_structure": "a calculated one from the Alexandria database"}, "values": {"sites": {"Sb": {"isomer_shift_mm_per_s": {"from": -0.28, "to": -0.01}, "quadrupole_coupling_mm_per_s": 1.96, "Vzz_1e21_V_per_m2": -4.48, "asymmetry": 0.36, "Vzz_axis": "towards a neighbouring Se", "contact_hyperfine_field_T": null}}}, "ground_state": {"method": "r²SCAN+rVV10", "program": "dft", "energy_above_hull_meV_per_atom": 18, "magnetic_order": "antiferromagnetic", "kind_of_order_is_decided_in_this_method": false}, "notes_on_the_results": {"notes": ["At Sb the calculation gives a contact hyperfine field of size 0.0 to 15.6 T.", "By Löwdin's projections, Sb's valence shell holds 1.55 s and 2.58 p electrons, of which the p orbital along the axis of Vzz holds 0.87 electrons, and the two across it 0.86 each on average. These counts move charge from anions to cations, so they compare only between sites with like neighbours, and to about 0.03 electron. In our tests an imbalance of under 0.2 electron followed the gradient poorly. In a few test crystals an s electron was worth about −19 mm/s of shift, and a p electron +1.", "The remaining notes are on the crystal's structure and ground state.", "The magnetic order is undecided, since the lowest states are too close to rank with confidence."]}, "run_times": {"this_property": ["r²SCAN+rVV10 single point with electric field gradients, 2 runs (24 atoms, spin-polarised): 91 s (160 k-points) and 3.1 min (400 k-points) on 16 vCPUs (AMD EPYC).", "r²SCAN+rVV10 single point (24 atoms, 160 k-points, spin-polarised): 98 s on 16 vCPUs (AMD EPYC).", "Together these used 1.7 vCPU-hours."]}}